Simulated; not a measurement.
{"formula": "W11MoO36", "space_group": "Pmmm", "property": "orbital make-up of the electronic states", "method": {"name": "r²SCAN, with Löwdin's projections of the states", "program": "our DFT code", "known_error": "In our tests on 61 crystals, our DFT code and VASP agreed within 0.05 eV on a centre and 1 point on a share nine times in ten, but another choice of orbitals often changes a share by 10 to 60% of itself, and typically moves a centre by 0.1 eV, or by 0.3 for an early metal's d and 0.7 for a metal's p."}, "notes": ["Our DFT code projects the states on free atoms' orbitals, made orthogonal by Löwdin's method, and our own script averages over energy, so counts and shares are approximate.", "A shell's centre is the mean energy of the middle 80% of its filled states, over all its element's atoms, and its marks are the means around their 10% and 90% points. Its count includes its share of the bonds, so a formally empty shell has one too.", "What a shell has below the lowest energy that is counted, as in the 2s bands of N, O and F, is left out, so its count can be short.", "Energies are from the valence-band top, and states are counted down to −12 eV. A shell may have gaps between its marks, so its centre is a mean and needn't be a level. Weight in a distant band can pull a mark far out, and the centre too.", "The shares of the highest filled and the lowest empty state are means over any states that are degenerate with them. Those within 0.3 eV can differ, since a flatter band nearby can outweigh that state.", "The rest of the states lies in shells that aren't named, such as most elements' outer s, or in no orbital, as between the atoms. Most metals' empty p shells aren't projected on, so their neighbours' counts and shares take in part of that weight.", "These states are calculated without spin–orbit coupling, which would split W 5d."], "values": {"filled_shells": {"W 5d": {"electrons_per_atom": 3.0, "centre_eV": -4.6, "lower_mark_eV": -6.8, "upper_mark_eV": -2.5}, "Mo 4d": {"electrons_per_atom": 3.3, "centre_eV": -4.51, "lower_mark_eV": -6.7, "upper_mark_eV": -2.5}, "O 2p": {"electrons_per_atom": 4.8, "centre_eV": -2.84, "lower_mark_eV": -5.9, "upper_mark_eV": -0.7}}, "shares_within_0.3_eV_of_the_valence_band_top_percent": {"O 2p": 99}, "shares_within_0.3_eV_of_the_conduction_band_bottom_percent": {"W 5d": 64, "Mo 4d": 27, "O 2p": 8, "the rest": 1}, "shares_of_the_highest_filled_state_percent": {"O 2p": 100}, "shares_of_the_lowest_empty_state_percent": {"W 5d": 73, "Mo 4d": 25, "O 2p": 2}}, "structure": {"cell": {"a": 3.796, "b": 7.382, "c": 25.565}, "sites": [["W", "1a", 0, 0, 0], ["W", "2r", 0, 0.5, 0.2501], ["W", "4u", 0, 0.2501, 0.3751], ["W", "4u", 0, 0.25, 0.125], ["Mo", "1c", 0, 0, 0.5], ["O", "1b", 0.5, 0, 0], ["O", "1d", 0.5, 0, 0.5], ["O", "2q", 0, 0, 0.1429], ["O", "2q", 0, 0, 0.3572], ["O", "2r", 0, 0.5, 0.1071], ["O", "2r", 0, 0.5, 0.3931], ["O", "2t", 0.5, 0.5, 0.2501], ["O", "4u", 0, 0.1779, 0.4464], ["O", "4u", 0, 0.1787, 0.0536], ["O", "4u", 0, 0.3214, 0.1965], ["O", "4u", 0, 0.3212, 0.3036], ["O", "4v", 0.5, 0.2501, 0.3752], ["O", "4v", 0.5, 0.25, 0.125]], "relaxed_in": "r²SCAN", "starting_structure": "a calculated one from the Materials Project"}, "ground_state": {"method": "r²SCAN", "program": "our DFT code", "energy_above_hull_meV_per_atom": 53, "magnetic_order": "none"}, "notes_on_the_results": {"notes": ["The remaining notes are on the crystal's structure and ground state.", "At its size, the gap in r²SCAN is typically 20 to 40% too narrow, by our tests, and can be under half the real one."]}, "run_times": {"this_property": ["Our DFT code, r²SCAN single point with density of states (48 atoms, 96 k-points, 360-point k-mesh for the density of states): 2.5 min on 16 vCPUs (AMD EPYC)."]}}